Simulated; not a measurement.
{"formula": "CeAg3Cl8", "space_group": "R-3m", "property": "plasma frequency and Fermi velocity", "method": {"name": "r²SCAN+rVV10", "program": "The DFT code and BoltzTraP2 26.3.1", "known_error": "In our tests on 28 metals, its plasma frequencies missed the measured ones by 13% in the median and were mostly too high, most of all in the magnets Fe and FeSn, at 1.7 and 2.6 times the measured."}, "notes": ["BoltzTraP2 interpolated the bands from 511 irreducible k-points. The sums over the Fermi surface are at 300 K, without spin–orbit coupling. The plasma frequency is Drude's, unscreened. All electrons are taken to have one mean free path λ, which isn't calculated. Correlations that make electrons heavier are left out.", "These are the figures of the magnetic order that is given, and can change much with that order.", "Where Ce's 4f states lie at the Fermi level, their correlation can make the real velocity and plasma frequency far lower.", "The remaining notes are on the crystal's structure and ground state.", "r²SCAN leaves the 4f electron of trivalent Ce at the Fermi level, which can make an insulator a metal. A partly filled 4f shell has several states in r²SCAN, and a calculation can end in one that is up to 0.1 eV per atom above the lowest.", "Without a U, r²SCAN+rVV10 can turn an insulating oxide or halide with moments into a metal.", "r²SCAN+rVV10 can give a metal moments that are too large, or that the real one lacks, and can choose the wrong order."], "caution": "The crystal's structure or ground state is in some doubt; see the notes after the results.", "values": {"plasma_frequency_eV": 0.76, "rms_fermi_velocity_1e5_m_per_s": 0.94, "resistivity_times_mean_free_path_1e-16_ohm_m2": 89.3, "lowest_plasma_frequency_eV": 0.46, "highest_plasma_frequency_eV": 0.87, "resistivity_times_mean_free_path_along_best_axis_1e-16_ohm_m2": 68.9, "resistivity_times_mean_free_path_along_worst_axis_1e-16_ohm_m2": 219, "spin_polarisation_of_current_percent": -100}, "structure": {"cell": {"a": 7.779, "c": 17.328}, "sites": [["Ag", "9d", 0.5, 0, 0.5], ["Ce", "3b", 0, 0, 0.5], ["Cl", "6c", 0, 0, 0.2353], ["Cl", "18h", 0.1592, 0.8408, 0.5893]], "relaxed_in": "r²SCAN+rVV10", "starting_structure": "a calculated one from the Alexandria database"}, "ground_state": {"method": "r²SCAN+rVV10", "program": "dft", "energy_above_hull_meV_per_atom": 43, "magnetic_order": "ferromagnetic", "kind_of_order_is_decided_in_this_method": false}, "notes_on_the_results": {"notes": ["The plasma frequency is 0.87 eV in the ab plane and 0.46 along c, with a root mean square of 0.76.", "The resistivity times λ is 68.9 × 10⁻¹⁶ Ω m² in the ab plane and 219 along c, with a harmonic mean of 89.3.", "The mean plasma frequency is 0.01 eV for the majority spin and 0.76 eV for the minority spin, which add in squares. In these sums the two spins have 0.00 and 0.63 states per eV and atom. With one relaxation time, the current's spin polarisation is 100%, in favour of the minority spin.", "The remaining notes are on the crystal's structure and ground state.", "The crystal's relaxation began in space group C2/m with 12 atoms in the primitive cell, and ended within 0.03 Å of the higher symmetry of space group R-3m.", "The magnetic order is undecided, since the lowest states are too close to rank with confidence.", "The ground state's Fermi level lies about 0.1 eV below a gap of about 0.4 eV, with 1 hole between them for every 12 atoms."]}, "run_times": {"this_property": ["r²SCAN+rVV10 single point with band energies, 5 runs (12 atoms, 384 k-points, spin-polarised): from 50 s (bands at 76 k-points) to 1.8 min (bands at 320 k-points) on 16 vCPUs (Intel Xeon), summing to 6.7 min.", "BoltzTraP2, band interpolation and Boltzmann transport, 3 runs (12 atoms, 12 bands): from 4 s (205 irreducible k-points) to 5 s (511 irreducible k-points) on 4 vCPUs (AMD EPYC), summing to 14 s.", "Together these used 1.8 vCPU-hours."]}}